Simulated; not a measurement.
{"material": "amorphous Zn₄₆Ge₂₉Sn₂₅ oxide", "nominal_atomic_percent": {"Ge": 11.42, "O": 60.63, "Sn": 9.84, "Zn": 18.11}, "how_its_cells_were_made": "The learned potential PET-MAD-S 1.6 cooled 6 melts of about 100 atoms (starting temperature 3200 to 3900 K) at 70 to 86 K/ps, with its pressure corrected to DFT's, to 45% of their starting temperature, and then to 300 K in a few ps. VASP, in r²SCAN+rVV10 without spin, then relaxed each glass's atoms and volume at 0 K. Springs kept the hot anions from pairing. So fast a quench leaves more disorder than a real glass has, and the composition may really crystallise or unmix.", "cell": "Number 5 of 6. One cell's values scatter about the glass's.", "atoms_in_the_cell": {"Ge": 11, "O": 60, "Sn": 10, "Zn": 18}, "structure": {"method": "A learned potential's quench, last relaxed in r²SCAN+rVV10 by our DFT code.", "cubic_cell_side_angstrom": 10.687, "positions_angstrom": {"Ge": [[10.54, 8.48, 4.57], [1.94, 7.44, 6.8], [7.43, 8.16, 7.87], [5.58, 9.21, 2.48], [6.14, 3.09, 8.9], [4.0, 4.23, 2.39], [3.57, 1.01, 8.28], [0.91, 0.69, 4.1], [10.21, 3.07, 0.16], [2.76, 6.12, 0.02], [3.77, 4.77, 7.48]], "O": [[5.52, 3.41, 2.29], [10.16, 4.42, 6.21], [10.47, 3.32, 9.11], [7.78, 3.33, 8.31], [2.2, 8.82, 7.85], [0.56, 10.15, 5.28], [5.74, 7.7, 8.02], [4.22, 5.79, 3.18], [4.93, 9.67, 6.0], [3.23, 4.61, 0.86], [7.46, 5.19, 2.59], [6.43, 1.64, 10.03], [9.95, 8.35, 10.2], [10.21, 0.06, 8.55], [7.58, 9.09, 9.39], [6.6, 7.88, 1.96], [4.47, 10.34, 8.93], [3.01, 3.2, 3.36], [3.1, 3.94, 6.06], [9.3, 4.32, 0.92], [5.25, 1.71, 4.99], [9.96, 1.7, 6.59], [10.39, 0.84, 2.86], [5.86, 4.18, 10.26], [7.33, 1.69, 2.27], [2.68, 0.48, 3.85], [9.05, 9.23, 4.0], [1.29, 5.45, 3.63], [2.41, 7.25, 1.35], [9.86, 3.63, 3.5], [1.15, 2.32, 4.78], [0.99, 8.35, 3.26], [8.59, 9.91, 1.19], [7.4, 6.41, 10.34], [1.04, 2.87, 0.99], [4.09, 6.94, 9.95], [2.85, 4.42, 8.93], [0.2, 7.97, 6.25], [5.32, 10.33, 1.18], [2.27, 1.32, 9.39], [1.17, 5.89, 7.12], [3.74, 1.85, 0.89], [7.65, 9.13, 6.4], [9.62, 7.05, 1.72], [5.54, 4.73, 7.71], [1.12, 6.09, 10.16], [8.16, 6.61, 7.44], [2.78, 7.82, 5.23], [7.21, 0.83, 7.59], [4.67, 2.4, 8.08], [9.31, 1.54, 10.51], [7.44, 3.89, 5.24], [8.04, 1.24, 4.74], [6.6, 9.98, 3.73], [6.29, 6.77, 5.1], [4.13, 8.58, 3.21], [3.61, 6.51, 7.14], [9.42, 6.78, 4.52], [2.77, 0.88, 6.71], [1.19, 9.93, 0.67]], "Sn": [[3.28, 2.11, 5.11], [8.21, 7.96, 0.53], [9.21, 2.97, 5.31], [2.56, 7.07, 3.32], [10.15, 10.32, 10.51], [9.4, 5.49, 2.9], [5.67, 1.64, 1.17], [6.54, 0.18, 5.78], [8.45, 0.19, 3.0], [9.06, 1.77, 8.31]], "Zn": [[1.07, 3.44, 2.88], [4.95, 7.69, 6.14], [7.75, 7.99, 4.78], [9.81, 6.27, 6.5], [0.9, 10.39, 7.23], [0.8, 4.86, 8.69], [5.77, 6.09, 9.39], [6.39, 10.59, 9.15], [2.66, 3.02, 10.36], [3.48, 9.69, 4.78], [0.58, 7.74, 0.83], [6.6, 2.83, 3.87], [1.25, 4.63, 5.46], [3.95, 8.49, 8.76], [7.39, 4.72, 0.67], [6.11, 6.32, 3.21], [2.57, 0.43, 0.57], [6.96, 5.33, 6.39]]}}, "density": {"method": "The volume that VASP's r²SCAN+rVV10 gave after the learned potential's quench.", "known_error": "It was 4% from the measured density (root mean square) in 45 oxide glasses and dense films.", "g_per_cm3": 5.61}, "thermal_conductivity": {"method": "Calculated by the harmonic theory of Allen and Feldman, in r²SCAN+rVV10 without spin, by our plane-wave PAW DFT code. That relaxed the cell's atoms again at its volume, to 0.003 eV/Å, and found its force constants by perturbation theory, at 500 eV and Γ. They were interpolated to 4×4×4 wavevectors, with the long-ranged forces of the Born charges. A mode's diffusivity sums its couplings to the others by the heat flux, and we gave that sum's delta function a Gaussian's standard deviation of 1 meV, which is four spacings of the lower half of the modes. The modes have Bose–Einstein statistics, and the structure is frozen at every temperature. Anharmonicity, the long free paths of sound waves, any electrons' heat and a film's interfaces are left out.", "known_error": "It usually reads low, and it failed its check on films. For about 55 bulk oxide glasses at room temperature, it gave a median 0.8 of the measured value, and 0.65 to 1.1 for eight in ten. About a quarter of those were measured as diffusivities, which we multiplied by our own heat capacities. For 19 oxide and nitride films the median was 0.8 too, but that range was 0.5 to 1.6, and it predicted the changes between one laboratory's films no better than assuming none. In–Zn and In–Ga–Zn oxides read 0.45 to 0.75, and no oxide of Hf or Zr could be checked. Other temperatures are nearly unchecked, and the cold values can be much lower still, as Si₃N₄'s was at 100 K.", "at_300_k_w_per_m_k": 0.749, "along_x_y_and_z_at_300_k_w_per_m_k": [0.733, 0.787, 0.726], "by_temperature_w_per_m_k": {"100 K": 0.437, "150 K": 0.567, "200 K": 0.651, "250 K": 0.709, "300 K": 0.749, "400 K": 0.798, "500 K": 0.826, "600 K": 0.843}}, "dielectric_response": {"method": "Perturbation theory in r²SCAN+rVV10 by our DFT code, on a shifted 2×2×2 mesh, with the ions' part from the harmonic modes at Γ. One soft mode can dominate that part in a cell.", "known_error": "These weren't themselves checked against measurements. In 356 oxide cells both constants were a median 2% above those of a method in VASP, whose static constant erred by about 25% against measured oxides. That one was 1.6 to 1.8 times too high for five of nine films with much La or Zr, and only 0.4 to 0.6 of the four highest measured constants, those of Nb₂O₅, SrTa₂O₆, LaLuO₃ and a bismuth borate.", "electronic_dielectric_constant": 3.87, "static_dielectric_constant": 12.9, "mean_born_charges_e": {"Ge": 3.44, "O": -1.96, "Sn": 4.04, "Zn": 2.19}}, "run_times": ["r²SCAN+rVV10 relaxation, perturbation theory with a field and Allen–Feldman sums in our DFT code (99 atoms): 766 s on 16 vCPUs (AMD EPYC)."]}